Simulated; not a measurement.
{"material": "Pm-3m PrHg(110) on P6₃/mcm Y₅Ge₃(10-10)", "family": "joints between two conductors", "design": {"substrate": "Y5Ge3", "film": "PrHg", "fit": 1}, "method": "One abrupt interface between two stoichiometric slabs in vacuum, at 0 K, with the film strained to the substrate. Indices are on the axes of each space group's standard setting. Each crystal was relaxed beforehand in r²SCAN+rVV10 in VASP. The learned potential PET-MAD ranked its faces and endings, and with D3 chose the arrangement, and but for magnetic metals and some other magnets set the film's thinning and inner displacements and each slab's far face, which DFT holds as they are. r²SCAN+rVV10 in our DFT code (PAW, 480 eV, dipole correction) relaxed up to 6 Å on each side of the interface, and the same atoms of each slab alone, for up to three pairs of endings. The values are those of the pair with the highest work of separation less the cost of its two cuts, which is the potential's less what the bare slabs gain in DFT.", "check_against_measurements": {"summary": "The works were compared with published values for 30 pairs. The 6 pairs of solid elements, whose values rest on estimated surface energies, were 0.27 J/m² off (root mean square), but the 24 of a metal on a carbide, nitride or boride, mostly measured as liquid drops and then raised by 28% (the median by which the solid metals' calculated surface energies exceed their liquids' measured surface tensions), were 1.3 J/m² too high on average, and their differences hardly beat predicting none (1.15 against 1.26 J/m²). The work functions of 41 faces, nearly all of elements, were 0.31 eV off, and 0.11 eV too low on average. Works between other compounds, and the distance, are unchecked. About a fifth of the library was added after this comparison: most of its magnets, ordered alloys and semimetals, every crystal of over 24 atoms, and those with Pr, Nd or a noble gas.", "properties": {"work of separation": {"bar": "missed, with an error in a change of 1.18 J/m², against a bar of 0.45 and 1.44 for predicting no change", "least_change_taken_as_resolved": "1.45 J/m²"}, "contact potential": {"bar": "missed, with an error in a change of 0.41 eV, against a bar of 0.30 and 0.82 for predicting no change", "least_change_taken_as_resolved": "0.45 eV"}}}, "warnings": ["The 4f electrons of Pr are held in the core, as for a trivalent atom, by pslibrary's PAW files with an added f projector that was set by agreement with VASP.", "Nothing tests how far the two crystals would react in time, or whether this interface could be grown. Other faces, endings or oxygen contents can give very different values."], "caution": "Some of these results are doubtful; see the notes after them.", "substrate": {"formula": "Y5Ge3", "space_group": "P6_3/mcm", "lattice_lengths_A": [8.473, 8.473, 6.415], "face": "(10-10)", "cells_in_the_ending": 1, "outer_planes_before_relaxing": "Y₂, Y₂ at 0.7 Å, Ge₂ at 1.1 Å, Ge₂ at 2.7 Å", "on_the_relaxed_bare_face": "each element's outermost atom lies at a depth of 0.0 Å for Y and 0.8 Å for Ge", "bare_work_function_eV": 3.02}, "film": {"formula": "PrHg", "space_group": "Pm-3m", "lattice_lengths_A": [3.825, 3.825, 3.825], "face": "(110)", "cells_in_the_ending": 1, "outer_planes_before_relaxing": "PrHg, PrHg at 2.7 Å", "on_the_relaxed_bare_face": "each element's outermost atom lies at a depth of 0.0 Å for Pr and 0.2 Å for Hg", "note": "The lattice lengths are the unstrained crystal's, and the bare levels the strained film's.", "bare_work_function_eV": 3.36}, "fit": "8 cells of PrHg(110) on 3 of Y₅Ge₃(10-10), with [1-10] along [1-213], in 163.1 Å² and 176 atoms; the film is strained by +2.7% and −4.1% in the plane and +0.9% along its normal", "values": {"work_of_separation_J_per_m2": 1.87, "shortest_distance_across_A": 2.78, "contact_potential_eV": 0.34}, "standard_errors": {"work_of_separation_J_per_m2": 0.04, "contact_potential_eV": 0.64, "shortest_distance_across_A": 0.08}, "definitions": {"work_of_separation_J_per_m2": "The energy to part the interface into two relaxed slabs, with the film still strained.", "shortest_distance_across_A": "The shortest distance between an atom of the substrate and one of the film.", "contact_potential_eV": "The film's work function less the substrate's, on the bare faces that join.", "standard_errors": "Rough allowances for tied endings, a field in a slab, charge in r²SCAN's bands or a semimetal's gap on the k-mesh. They aren't statistical, and leave out the method's own error."}, "search": ["the learned potential PET-MAD, with D3's dispersion, relaxed 30 placings of 3 pairs of endings, and has a work of separation of 1.86 J/m² for this one", "Y₅Ge₃ ends, before relaxing and in one cell of its face, in Y₂, Y₂ at 0.7 Å, Ge₂ at 1.1 Å, Ge₂ at 2.7 Å", "PrHg ends, before relaxing and in one cell of its face, in PrHg, PrHg at 2.7 Å", "the potential has no spin, and was given La in place of Pr"], "other_endings": ["in the same DFT with Y₅Ge₃ ending in Ge₂, Y₂ at 0.4 Å, Y₂ at 1.1 Å, Y₂Ge₂ at 2.9 Å, which ranks 0.01 J/m² behind: contact potential −0.95 eV and work of separation 1.83 J/m², with a bare work function of 4.30 eV for Y₅Ge₃ and Hg–Ge nearest across (its joined cell's furthest atom, of Hg, moved 1.12 Å)", "in the same DFT with Y₅Ge₃ ending in Y₂Ge₂, Y₂ at 1.8 Å, Y₂ at 2.4 Å, Ge₂ at 2.9 Å, which ranks 0.09 J/m² behind: contact potential +0.27 eV and work of separation 1.79 J/m², with a bare work function of 3.09 eV for Y₅Ge₃ and Hg–Ge nearest across (its joined cell's furthest atom, of Hg, moved 1.35 Å; less sure, for a rearranged joined cell)", "another pair of endings ties with the first, in this ranking or in the potential's alone, so its values could have come first"], "bonding": "shortest distance across 2.78 Å (Hg–Ge, the film's atom first); contacts within 1.17 times their covalent radii and 0.7 Å of both atoms' shortest: Hg–Ge 1.2 per nm² at 2.78–2.82 Å, Hg–Y 9.8 per nm² at 2.96–3.45 Å, Pr–Ge 2.5 per nm² at 3.18–3.68 Å, Pr–Y 8.0 per nm² at 3.30–3.89 Å", "structure": {"cell_A": [[6.415, 8.473, 0.0], [-12.831, 8.473, 0.0], [0.0, 0.0, 40.32]], "symbols": "Y Y Ge Ge Y Y Y Y Ge Ge Ge Ge Y Y Y Y Y Y Ge Ge Y Y Y Y Ge Ge Ge Ge Y Y Y Y Y Y Ge Ge Y Y Y Y Ge Ge Ge Ge Y Y Y Y Y Y Ge Ge Y Y Y Y Ge Ge Ge Ge Y Y Y Y Y Y Ge Ge Y Y Y Y Ge Ge Ge Ge Y Y Y Y Y Y Ge Ge Y Y Y Y Ge Ge Ge Ge Y Y Y Y Pr Hg Pr Hg Pr Hg Pr Hg Pr Hg Pr Hg Pr Hg Pr Hg Pr Hg Pr Hg Pr Hg Pr Hg Pr Hg Pr Hg Pr Hg Pr Hg Pr Hg Pr Hg Pr Hg Pr Hg Pr Hg Pr Hg Pr Hg Pr Hg Pr Hg Pr Hg Pr Hg Pr Hg Pr Hg Pr Hg Pr Hg Pr Hg Pr Hg Pr Hg Pr Hg Pr Hg Pr Hg Pr Hg Pr Hg Pr Hg", "substrate_atoms": 96, "positions_from_the_learned_potential_A": [[-4.83, 10.87, 6.74], [-8.02, 6.08, 6.74], [-4.81, 13.69, 6.95], [-1.61, 11.72, 6.95], [-11.23, 7.44, 8.58], [-1.61, 9.5, 8.58], [-3.2, 12.71, 9.3], [-6.41, 12.7, 9.3], [-8.01, 6.82, 9.6], [-4.8, 10.12, 9.59], [-4.81, 14.39, 11.27], [-1.6, 11.03, 11.27], [-9.62, 8.47, 11.69], [-6.42, 16.95, 11.69], [-1.6, 13.74, 12.36], [-4.81, 11.68, 12.36], [-4.81, 14.77, 14.14], [-1.6, 10.65, 14.14], [-4.81, 9.38, 14.14], [-8.02, 7.57, 14.14], [-4.85, 11.69, 15.88], [-1.63, 13.76, 15.92], [-3.19, 8.59, 16.63], [-6.41, 8.43, 16.65], [-1.47, 11.07, 17.0], [-4.72, 14.37, 16.99], [-4.9, 10.2, 18.66], [-8.14, 6.83, 18.65], [-3.15, 12.57, 18.93], [-6.45, 12.77, 18.85], [-1.31, 9.52, 19.62], [-4.83, 15.76, 19.61], [1.59, 2.39, 6.74], [-8.02, 14.55, 6.74], [1.6, 5.22, 6.95], [-8.02, 11.72, 6.95], [1.6, 7.44, 8.58], [-8.02, 9.5, 8.58], [-9.62, 12.71, 9.3], [0.0, 4.23, 9.3], [4.82, 6.82, 9.6], [-11.22, 10.12, 9.59], [1.61, 5.92, 11.27], [-8.02, 11.03, 11.27], [3.21, 8.47, 11.69], [0.0, 8.47, 11.69], [-8.02, 13.74, 12.36], [1.6, 3.21, 12.36], [1.6, 6.29, 14.14], [-8.02, 10.65, 14.14], [-11.23, 9.38, 14.14], [4.81, 7.57, 14.14], [1.55, 3.18, 15.95], [-8.11, 13.72, 15.91], [-9.63, 8.53, 16.6], [-6.42, 16.86, 16.6], [-8.02, 11.02, 17.03], [1.68, 5.86, 17.0], [-11.32, 10.05, 18.7], [4.72, 6.78, 18.66], [-9.68, 12.53, 19.07], [-0.03, 4.3, 19.03], [-7.89, 9.51, 19.73], [1.73, 7.4, 19.56], [1.59, 10.87, 6.74], [-1.6, 6.08, 6.74], [-4.81, 5.22, 6.95], [-1.61, 3.24, 6.95], [-4.81, 7.44, 8.58], [4.81, 9.5, 8.58], [-3.2, 4.24, 9.3], [0.0, 12.7, 9.3], [-1.6, 6.82, 9.6], [1.61, 10.12, 9.59], [-4.81, 5.92, 11.27], [-1.6, 2.55, 11.27], [-3.21, 8.47, 11.69], [-6.42, 8.47, 11.69], [-1.6, 5.27, 12.36], [-4.81, 3.21, 12.36], [-4.81, 6.29, 14.14], [-1.6, 2.18, 14.14], [1.6, 9.38, 14.14], [-1.6, 7.57, 14.14], [-4.84, 3.23, 15.94], [-1.63, 5.26, 15.91], [3.23, 8.51, 16.56], [0.03, 8.42, 16.53], [-1.55, 2.57, 17.01], [-4.74, 5.95, 17.02], [1.61, 10.1, 18.49], [-1.59, 6.87, 18.45], [-3.19, 4.26, 19.04], [-6.36, 4.42, 19.04], [4.8, 9.53, 19.64], [-4.64, 7.54, 19.7], [-5.64, 12.07, 33.58], [-5.63, 15.24, 33.29], [-4.02, 14.19, 30.57], [-7.23, 13.13, 30.92], [-5.63, 12.07, 27.87], [-5.63, 15.25, 27.87], [-3.89, 14.4, 25.21], [-6.93, 13.13, 24.66], [-4.94, 11.77, 21.99], [-5.29, 15.23, 22.53], [-8.84, 7.83, 33.58], [-8.84, 11.01, 33.29], [-7.23, 9.95, 30.57], [-10.44, 8.89, 30.92], [-8.84, 7.84, 27.87], [-8.84, 11.02, 27.87], [-7.54, 9.98, 24.86], [-10.64, 9.1, 25.06], [-8.39, 6.61, 21.84], [-8.32, 11.36, 22.05], [3.99, 5.71, 33.58], [3.99, 8.89, 33.29], [5.6, 7.83, 30.57], [2.39, 6.77, 30.92], [3.99, 5.72, 27.87], [3.99, 8.9, 27.87], [5.52, 7.89, 24.97], [2.4, 6.96, 25.21], [4.55, 6.01, 21.77], [3.85, 8.96, 22.43], [0.78, 1.48, 33.58], [0.79, 4.65, 33.29], [2.4, 3.6, 30.57], [-0.81, 2.54, 30.92], [0.78, 1.48, 27.87], [0.78, 4.66, 27.87], [2.47, 3.88, 24.72], [-0.56, 2.62, 25.24], [-11.36, 10.06, 21.91], [1.3, 5.03, 21.77], [0.78, 7.83, 33.58], [0.79, 11.01, 33.29], [2.4, 9.95, 30.57], [-0.81, 8.89, 30.92], [0.78, 7.84, 27.87], [0.78, 11.02, 27.87], [2.42, 10.23, 25.1], [-0.72, 9.0, 25.36], [0.76, 8.16, 22.68], [1.74, 10.91, 21.2], [-2.43, 3.6, 33.58], [-2.42, 6.77, 33.29], [-0.81, 5.71, 30.57], [-4.02, 4.66, 30.92], [-2.42, 3.6, 27.87], [-2.42, 6.78, 27.87], [-0.94, 5.84, 24.71], [-3.98, 4.84, 25.32], [-1.69, 3.59, 22.43], [-1.81, 6.58, 21.22], [-2.43, 9.95, 33.58], [-2.42, 13.13, 33.29], [-0.81, 12.07, 30.57], [-4.02, 11.01, 30.92], [-2.42, 9.96, 27.87], [-2.42, 13.13, 27.87], [-1.02, 12.12, 24.86], [-4.23, 11.21, 25.11], [-2.74, 9.22, 22.85], [-1.41, 11.91, 21.62], [-5.64, 5.71, 33.58], [-5.63, 8.89, 33.29], [-4.02, 7.83, 30.57], [-7.23, 6.77, 30.92], [-5.63, 5.72, 27.87], [-5.63, 8.9, 27.87], [-4.16, 8.03, 25.26], [-7.12, 6.79, 24.94], [-4.87, 5.38, 22.41], [-5.92, 8.61, 22.36]], "relaxed_positions_A": [[-4.83, 10.87, 6.74], [-8.02, 6.08, 6.74], [-4.81, 13.69, 6.95], [-1.61, 11.72, 6.95], [-11.23, 7.44, 8.58], [-1.61, 9.5, 8.58], [-3.2, 12.71, 9.3], [-6.41, 12.7, 9.3], [-8.01, 6.82, 9.6], [-4.8, 10.12, 9.59], [-4.81, 14.39, 11.27], [-1.6, 11.03, 11.27], [-9.62, 8.47, 11.69], [-6.42, 16.95, 11.69], [-1.6, 13.74, 12.36], [-4.81, 11.68, 12.36], [-4.81, 14.77, 14.14], [-1.6, 10.65, 14.14], [-4.81, 9.38, 14.14], [-8.02, 7.57, 14.14], [-4.86, 11.67, 15.9], [-1.63, 13.78, 15.94], [-3.18, 8.6, 16.63], [-6.41, 8.43, 16.65], [-1.46, 11.07, 17.01], [-4.71, 14.36, 16.99], [-4.89, 10.19, 18.72], [-8.11, 6.85, 18.68], [-3.15, 12.53, 18.94], [-6.44, 12.8, 18.88], [-1.27, 9.55, 19.61], [-4.79, 15.75, 19.6], [1.59, 2.39, 6.74], [-8.02, 14.55, 6.74], [1.6, 5.22, 6.95], [-8.02, 11.72, 6.95], [1.6, 7.44, 8.58], [-8.02, 9.5, 8.58], [-9.62, 12.71, 9.3], [0.0, 4.23, 9.3], [4.82, 6.82, 9.6], [-11.22, 10.12, 9.59], [1.61, 5.92, 11.27], [-8.02, 11.03, 11.27], [3.21, 8.47, 11.69], [0.0, 8.47, 11.69], [-8.02, 13.74, 12.36], [1.6, 3.21, 12.36], [1.6, 6.29, 14.14], [-8.02, 10.65, 14.14], [-11.23, 9.38, 14.14], [4.81, 7.57, 14.14], [1.52, 3.17, 15.98], [-8.12, 13.74, 15.94], [-9.62, 8.54, 16.61], [-6.42, 16.85, 16.62], [-8.0, 11.02, 17.05], [1.67, 5.86, 17.03], [-11.34, 10.05, 18.75], [4.71, 6.78, 18.69], [-9.66, 12.5, 19.07], [-0.04, 4.33, 19.14], [-7.85, 9.5, 19.77], [1.74, 7.4, 19.6], [1.59, 10.87, 6.74], [-1.6, 6.08, 6.74], [-4.81, 5.22, 6.95], [-1.61, 3.24, 6.95], [-4.81, 7.44, 8.58], [4.81, 9.5, 8.58], [-3.2, 4.24, 9.3], [0.0, 12.7, 9.3], [-1.6, 6.82, 9.6], [1.61, 10.12, 9.59], [-4.81, 5.92, 11.27], [-1.6, 2.55, 11.27], [-3.21, 8.47, 11.69], [-6.42, 8.47, 11.69], [-1.6, 5.27, 12.36], [-4.81, 3.21, 12.36], [-4.81, 6.29, 14.14], [-1.6, 2.18, 14.14], [1.6, 9.38, 14.14], [-1.6, 7.57, 14.14], [-4.84, 3.21, 15.95], [-1.63, 5.27, 15.94], [3.23, 8.53, 16.57], [0.04, 8.41, 16.53], [-1.52, 2.57, 17.04], [-4.72, 5.95, 17.04], [1.61, 10.08, 18.51], [-1.59, 6.89, 18.48], [-3.2, 4.21, 19.03], [-6.36, 4.45, 19.05], [4.83, 9.52, 19.68], [-4.63, 7.51, 19.72], [-5.58, 12.08, 33.43], [-5.57, 15.25, 33.13], [-3.96, 14.19, 30.42], [-7.18, 13.14, 30.76], [-5.58, 12.08, 27.72], [-5.58, 15.26, 27.72], [-3.97, 14.3, 25.11], [-7.0, 13.2, 24.58], [-5.03, 11.87, 21.99], [-5.28, 15.29, 22.48], [-8.79, 7.84, 33.43], [-8.78, 11.01, 33.13], [-7.17, 9.96, 30.42], [-10.38, 8.9, 30.76], [-8.78, 7.84, 27.72], [-8.78, 11.02, 27.72], [-7.48, 10.03, 24.71], [-10.53, 9.0, 25.01], [-8.34, 6.57, 21.86], [-8.33, 11.47, 21.98], [4.04, 5.72, 33.43], [4.05, 8.9, 33.13], [5.66, 7.84, 30.42], [2.45, 6.78, 30.76], [4.05, 5.73, 27.72], [4.05, 8.9, 27.72], [5.58, 8.01, 24.86], [2.51, 6.9, 25.05], [4.54, 6.09, 21.82], [3.73, 8.99, 22.43], [0.83, 1.48, 33.43], [0.84, 4.66, 33.13], [2.45, 3.6, 30.42], [-0.76, 2.54, 30.76], [0.84, 1.49, 27.72], [0.84, 4.67, 27.72], [2.49, 3.81, 24.72], [-0.6, 2.68, 25.21], [-11.32, 10.09, 21.93], [1.34, 5.01, 21.81], [0.83, 7.84, 33.43], [0.84, 11.01, 33.13], [2.45, 9.96, 30.42], [-0.76, 8.9, 30.76], [0.84, 7.84, 27.72], [0.84, 11.02, 27.72], [2.35, 10.16, 25.04], [-0.8, 8.97, 25.27], [0.71, 8.09, 22.66], [1.69, 10.88, 21.22], [-2.37, 3.6, 33.43], [-2.37, 6.78, 33.13], [-0.76, 5.72, 30.42], [-3.97, 4.66, 30.76], [-2.37, 3.61, 27.72], [-2.37, 6.79, 27.72], [-0.86, 5.85, 24.78], [-3.88, 4.75, 25.23], [-1.7, 3.61, 22.4], [-1.84, 6.55, 21.23], [-2.37, 9.96, 33.43], [-2.37, 13.13, 33.13], [-0.76, 12.08, 30.42], [-3.97, 11.02, 30.76], [-2.37, 9.96, 27.72], [-2.37, 13.14, 27.72], [-0.98, 12.13, 24.81], [-4.24, 11.1, 25.05], [-2.7, 9.31, 22.79], [-1.43, 11.95, 21.61], [-5.58, 5.72, 33.43], [-5.57, 8.9, 33.13], [-3.96, 7.84, 30.42], [-7.18, 6.78, 30.76], [-5.58, 5.73, 27.72], [-5.58, 8.9, 27.72], [-4.24, 7.91, 25.11], [-7.26, 6.82, 24.91], [-4.95, 5.32, 22.43], [-5.89, 8.64, 22.33]], "largest_force_eV_per_A": 0.069}, "notes_on_the_results": {"warnings": ["The joined cell has rearranged, moving an atom of Hg in PrHg by 1.6 Å, and another search could end elsewhere."]}, "run_times": ["structure search with the learned potential PET-MAD and D3 (176 atoms): 282 s on 16 vCPUs (AMD EPYC).", "r²SCAN+rVV10 relaxation of a slab in our DFT code, 7 runs (80 to 176 atoms): 138 to 1,130 s each on 16 vCPUs (AMD EPYC, Intel Xeon).", "r²SCAN+rVV10 single point of a slab in our DFT code, 3 runs (176 atoms): 253 to 299 s each on 60 vCPUs (AMD EPYC, Intel Xeon).", "r²SCAN+rVV10 single point of a slab in our DFT code, 4 runs (80 to 96 atoms): 97 to 212 s each on 16 vCPUs (AMD EPYC, Intel Xeon)."]}